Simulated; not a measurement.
{"formula": "GdURu2", "space_group": "P4/mmm", "property": "magnetic ground state among collinear orders", "method": {"name": "r²SCAN", "program": "dft", "known_error": "On compounds of Ce, Yb and the actinides in our tests, it told rightly whether a magnet has a net moment or is an antiferromagnet in 29 of 41, and gave moments to 30 of 43 that have no magnetic order. Its competing phases and elements may have used any of our builds. Put on one zero, their energies agreed within 0.13 meV per atom in nine of ten, but about one magnetic run in fifty ended in another state."}, "notes": ["The moments are spins alone, and a site's is that within a sphere whose radius is about 0.4 of its atom's shortest bond.", "The values with spin–orbit coupling rest on a further run, with no atom moved and the spins started along c. All the others leave it out. A small change in an actinide's spin doesn't show that the coupling matters little.", "The polarisation is averaged over about 0.1 eV.", "A partly filled 5f shell has several states in r²SCAN, and a calculation can end in one that is up to 0.1 eV per atom above the lowest, with another gap and another ranking of the magnetic orders. In our tests, r²SCAN's volumes for metals with moments on uranium ran from 4% too small to 7% too large.", "The moments on uranium are the spins alone, without the orbital moment, which opposes the spin and is usually as large or larger. The real moments on uranium, and their order, may be quite different, and in many such metals they vanish.", "The fillings of the 5f orbitals in these states weren't compared, so some of the difference between them may not be a coupling of the spins.", "DFT can miss strong correlation in the 5f bands of uranium, so the real states at the Fermi level may be quite different.", "r²SCAN can give a metal moments that are too large, or that the real one lacks, and can choose the wrong order."], "caution": "Some of these results are doubtful; see the notes after them.", "values": {"magnetic_order": "ferromagnetic", "kind_of_order_is_decided_in_this_method": true, "net_moment_μB_per_formula_unit": 8.38, "magnetisation_T": 1.23, "site_moments_μB": {"Gd": 7.17, "U": 1.52, "Ru": -0.42}, "spin_polarisation_at_fermi_level_percent": 27, "with_spin_orbit": {"sizes_of_spin_moments_μB": {"Gd": 7.14, "U": 1.33, "Ru": 0.38}, "net_spin_moment_μB_per_formula_unit": 8.23}, "without_it_on_the_same_k_points": {"sizes_of_spin_moments_μB": {"Gd": 7.17, "U": 1.52, "Ru": 0.42}, "net_spin_moment_μB_per_formula_unit": 8.39}, "list_of_orders": [{"order": "parallel spins", "energy_meV_per_magnetic_atom": 0}, {"order": "spins opposed in none of the U–U pairs at 3.35 Å, all at 7.07 Å, none of the Gd–Gd pairs at 3.35 Å and half of the Gd–U pairs at 3.54 Å", "energy_meV_per_magnetic_atom": 23}, {"order": "Gd opposed to U (spins opposed in none of the U–U pairs at 3.35 Å, none at 7.07 Å, none of the Gd–Gd pairs at 3.35 Å and all of the Gd–U pairs at 3.54 Å)", "energy_meV_per_magnetic_atom": 31}, {"order": "spins opposed in all of the U–U pairs at 3.35 Å, all at 7.07 Å, none of the Gd–Gd pairs at 3.35 Å and half of the Gd–U pairs at 3.54 Å", "energy_meV_per_magnetic_atom": 59}]}, "structure": {"cell": {"a": 3.348, "c": 7.068}, "sites": [["Gd", "1a", 0, 0, 0], ["U", "1b", 0, 0, 0.5], ["Ru", "2h", 0.5, 0.5, 0.2875]], "relaxed_in": "r²SCAN", "starting_structure": "a calculated one from the Alexandria database"}, "ground_state": {"method": "r²SCAN", "program": "dft", "energy_above_hull_meV_per_atom": 86}, "notes_on_the_results": {"notes": ["By their coarse meshes of k-points, the list's energies can be several meV off.", "The opposed moments on Ru are too small to count in the order's name, and over 0.5 μB they would make it ferrimagnetic.", "This is the lowest state found from 12 collinear starts. The list's distances and energies, per Gd or U atom, are from rougher runs with fewer k-points, on the structure relaxed from parallel spins. With the two compared states relaxed and with the full k-points, the best other state lies 22 meV per Gd or U atom higher. The list leaves out further states, from +33 up."]}}